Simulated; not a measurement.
{"formula": "Ag2Bi2O2SeS", "space_group": "P4mm", "property": "elastic stiffness", "method": {"name": "r²SCAN, from the stresses under small strains with the atoms relaxed, at 0 K", "program": "dft", "known_error": "In our tests of r²SCAN on semiconductors and insulators without moments, the bulk modulus was typically 6% from the measured one (167 crystals), and the shear modulus 4%, mostly too high (57)."}, "notes": ["The values leave out spin–orbit coupling.", "The remaining notes are on the crystal's structure and ground state.", "The ground state's two gaps alone don't show whether spin–orbit coupling has inverted the bands.", "r²SCAN puts Cu's and Ag's filled d levels too high, so such a compound's gap is typically 0.6 to 1.1 eV too narrow, and can close.", "With spin–orbit coupling a gap in r²SCAN is usually too narrow, unless the bands are inverted, so it needn't be nearer the real one than the gap without."], "caution": "Some of these results are doubtful; see the notes after them.", "structure": {"cell": {"a": 3.967, "c": 9.389}, "sites": [["Ag", "2c", 0.5, 0, 0], ["Bi", "1a", 0, 0, 0.356], ["Bi", "1b", 0.5, 0.5, 0.6194], ["O", "2c", 0.5, 0, 0.4865], ["Se", "1a", 0, 0, 0.7914], ["S", "1b", 0.5, 0.5, 0.1914]], "relaxed_in": "r²SCAN", "starting_structure": "a calculated one from the Open Quantum Materials Database"}, "values": {"bulk_modulus_GPa": null, "shear_modulus_GPa": null, "young_modulus_GPa": null, "poisson_ratio": null, "elastically_stable": null, "elastic_constants_GPa": null, "density_g_per_cm3": 8.73}, "ground_state": {"method": "r²SCAN", "program": "dft", "energy_above_hull_meV_per_atom": 6, "magnetic_order": "none"}, "notes_on_the_results": {"notes": ["Two cells with opposite strains lie on average 0.08 meV per atom lower than they would if their stress were linear in the strain, so the stresses give no reliable elastic constants. That happens where the structure is a shallow saddle at 0 K, so that a small strain of either sign tips its atoms off their places.", "A linear fit to the stresses all the same gives, in GPa, C₁₁ = 136, C₁₂ = 56.5, C₁₃ = 52.2, C₃₃ = 106, C₄₄ = 19.0, C₆₆ = 55.2 (atoms relaxed under strains of about 1%, x along a and y in the plane of a and b). Hill's mean of those gives a bulk modulus of 77.1 GPa and a shear modulus of 30.5 GPa. These numbers may be far off, and don't count as results."]}, "run_times": {"this_property": ["r²SCAN relaxation in a fixed cell for the elastic constants, 5 runs (8 atoms, 384 k-points): from 9 s (1 step) to 53 s (10 steps) on 16 vCPUs (AMD EPYC), summing to 2.4 min.", "r²SCAN single point for the elastic constants (8 atoms, 384 k-points): 16 s on 4 vCPUs (AMD EPYC).", "Together these used 40 vCPU-minutes."]}}